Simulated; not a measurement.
{"formula": "Ba2Cu3O4Cl2", "space_group": "I4/mmm", "property": "magnetic moments under pressure", "method": {"name": "r²SCAN, from cells of slightly less and more volume with the shape and atoms relaxed, at 0 K", "program": "dft", "known_error": "In our tests of r²SCAN on three strongly magnetic metals, the net moment's fall with pressure was within 12% of the measured one in two of them, but three times too small in YFe₂, and in 29 crystals whose d ln m/d ln V was 1 or more, another meta-GGA found no magnetic order in half, and typically differed by a factor of two in the rest."}, "notes": ["The remaining notes are on the crystal's structure and ground state.", "Without a U, r²SCAN can turn an insulating oxide or halide with moments into a metal.", "r²SCAN can give a metal moments that are too large, or that the real one lacks, and can choose the wrong order."], "caution": "The crystal's structure or ground state is in some doubt; see the notes after the results.", "structure": {"cell": {"a": 5.495, "c": 14.151}, "sites": [["Ba", "4e", 0, 0, 0.3623], ["Cu", "2a", 0, 0, 0], ["Cu", "4c", 0, 0.5, 0], ["O", "8h", 0.2475, 0.2475, 0], ["Cl", "4d", 0, 0.5, 0.25]], "relaxed_in": "r²SCAN", "starting_structure": "a measured one from the Crystallography Open Database"}, "values": {"log_moment_slope_with_log_volume": -0.28, "hydrostatic_bulk_modulus_GPa": 38.6}, "ground_state": {"method": "r²SCAN", "program": "dft", "energy_above_hull_meV_per_atom": 2, "magnetic_order": "ferrimagnetic", "kind_of_order_is_decided_in_this_method": false}, "notes_on_the_results": {"notes": ["With 2% less and more volume (steps of 0.02 in ln V), and the shape and atoms relaxed, in the same magnetic order, the pressure changes by +0.79 and −0.76 GPa, which is a bulk modulus of 38.6 GPa. Each 1% of volume changes a by 0.05% and c by 0.90%.", "The integral of the spin density's size, which is 0.21 μB per atom, changes by +0.57% when squeezed and by −0.55% when stretched, so d ln m/d ln V is −0.28. The net moment changes by +0.006 and −0.006 μB per formula unit.", "The remaining notes are on the crystal's structure and ground state.", "The magnetic order is undecided, since the lowest states are too close to rank with confidence."]}, "run_times": {"this_property": ["r²SCAN relaxation in a fixed cell, 6 runs (11 atoms, 400 k-points, spin-polarised): from 25 s (1 step) to 48 s (4 steps) on 16 vCPUs (AMD EPYC), summing to 3.5 min."]}}